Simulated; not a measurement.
{"material": "amorphous Si₆₄N₃₆ at 2.362 g/cm³", "nominal_atomic_percent": {"N": 36.0, "Si": 64.0}, "how_its_cells_were_made": "Learned potentials (NEPs) cooled 6 melts of about 100 atoms (starting temperature 3100 to 3500 K) at 5.8 to 23 K/ps, at the stated density. Of several coolings of each, the amorphous one of lowest energy was annealed by the learned potential PET-MAD. The amorphous ones were 6 from NEP89. VASP, in r²SCAN+rVV10 without spin, then relaxed each glass's atoms at 0 K. Springs hindered gas molecules from forming while it was hot. The density is an input. So fast a quench leaves far more dangling bonds than a real film has, and the composition may really crystallise or unmix.", "cell": "Number 1 of 6. One cell's values scatter about the glass's.", "atoms_in_the_cell": {"N": 36, "Si": 64}, "structure": {"method": "A learned potential's quench, last relaxed in r²SCAN+rVV10 by our DFT code.", "cubic_cell_side_angstrom": 11.74, "positions_angstrom": {"N": [[11.22, 7.61, 1.89], [4.93, 4.96, 4.96], [11.16, 9.8, 3.83], [6.43, 2.64, 4.39], [0.57, 4.91, 2.67], [5.3, 5.02, 0.18], [7.27, 3.79, 1.87], [2.05, 5.0, 5.18], [9.45, 7.36, 4.19], [10.78, 0.99, 7.69], [6.04, 9.4, 6.92], [4.44, 3.36, 2.51], [0.77, 0.26, 5.51], [1.81, 1.46, 8.46], [6.6, 7.37, 5.02], [0.55, 7.27, 4.23], [1.49, 2.52, 3.79], [4.06, 7.17, 6.29], [10.69, 10.56, 9.62], [3.64, 2.57, 5.4], [9.62, 5.37, 2.16], [8.57, 10.89, 7.49], [1.87, 9.46, 4.95], [3.18, 6.95, 3.7], [4.62, 9.35, 4.55], [0.62, 2.88, 6.28], [11.23, 9.99, 6.83], [5.77, 5.87, 2.71], [3.85, 11.22, 6.46], [1.98, 8.93, 2.02], [11.29, 10.18, 0.85], [0.71, 0.25, 2.56], [3.16, 0.13, 4.13], [10.77, 4.94, 4.92], [0.58, 0.7, 11.35], [7.87, 4.98, 4.36]], "Si": [[2.47, 4.99, 10.89], [9.4, 5.63, 3.95], [10.39, 8.78, 9.62], [11.23, 5.86, 1.62], [10.9, 8.08, 3.57], [0.34, 10.29, 5.35], [9.38, 2.86, 11.35], [4.14, 0.87, 5.39], [3.71, 8.96, 9.09], [11.18, 3.61, 10.06], [3.53, 2.12, 8.83], [5.79, 0.64, 8.81], [3.31, 10.37, 5.02], [6.8, 9.26, 11.45], [3.63, 6.87, 7.96], [11.21, 8.28, 7.43], [5.67, 4.43, 1.76], [3.09, 2.76, 11.08], [6.62, 11.66, 11.1], [9.12, 0.51, 2.42], [5.06, 0.17, 1.24], [7.31, 9.36, 2.41], [10.94, 11.28, 11.22], [2.01, 3.27, 5.25], [9.93, 2.41, 3.5], [4.49, 8.55, 11.27], [8.05, 5.74, 10.31], [9.01, 3.78, 9.22], [5.31, 8.3, 5.76], [4.02, 6.31, 0.24], [7.66, 0.66, 7.13], [8.06, 8.35, 4.66], [3.78, 4.67, 8.92], [0.49, 7.71, 10.57], [0.64, 1.31, 7.02], [6.44, 0.96, 4.96], [6.9, 11.61, 2.88], [7.8, 9.29, 7.19], [7.76, 3.41, 3.54], [3.67, 2.04, 1.5], [6.35, 5.82, 4.34], [8.11, 8.16, 9.66], [1.63, 7.98, 8.56], [5.1, 9.04, 2.88], [8.89, 0.65, 0.05], [4.81, 3.35, 4.3], [1.54, 0.78, 3.99], [3.53, 9.74, 1.36], [0.51, 8.71, 1.0], [5.81, 4.9, 10.29], [10.73, 3.29, 5.6], [4.41, 6.93, 2.46], [4.86, 10.5, 7.71], [0.35, 3.15, 2.58], [11.07, 10.91, 2.45], [8.58, 4.57, 0.98], [10.32, 11.05, 7.93], [1.1, 1.88, 10.1], [3.51, 5.98, 5.1], [1.2, 1.34, 1.21], [9.49, 2.24, 7.4], [0.2, 5.5, 11.14], [0.6, 5.56, 4.31], [1.95, 8.19, 3.7]]}}, "density": {"method": "It's an input.", "g_per_cm3": 2.36}, "pressure": {"method": "The static pressure at that density, in r²SCAN+rVV10 by our DFT code.", "known_error": "It was within 1.5 GPa of VASP's in 19 films. It depends on the quench, and isn't a prediction of a deposited film's stress.", "gpa": -6.0}, "thermal_conductivity": {"method": "Calculated by the harmonic theory of Allen and Feldman, in r²SCAN+rVV10 without spin, by our plane-wave PAW DFT code. That relaxed the cell's atoms again at its volume, to 0.003 eV/Å, and found its force constants by perturbation theory, at 500 eV and the k-point (¼, ¼, ¼). They were interpolated to 4×4×4 wavevectors. The long-ranged forces of the Born charges are left out in this cell, where the filled and empty levels at that k-point, which may be a defect's, lie within 0.5 eV, and the levels there are smeared by 0.05 eV. A mode's diffusivity sums its couplings to the others by the heat flux, and we gave that sum's delta function a Gaussian's standard deviation of 1.4 meV, which is four spacings of the lower half of the modes. The modes have Bose–Einstein statistics, and the structure is frozen at every temperature. Anharmonicity, the long free paths of sound waves, any electrons' heat and a film's interfaces are left out.", "known_error": "It failed its check, and can read far too low. For 17 films of silicon nitride, silicon and carbon at room temperature, it gave a median 0.7 of the measured value, and 0.4 to 1.0 for eight in ten. It told them apart no better than one constant does. Hydrogenated silicon came out at a third of the measured value, and a bulk diamond-like carbon at under a tenth. Three carbon films read 0.8 to 1.5 at room temperature, and 0.4 to 0.9 at 100 K.", "cautions": ["Some of these results are doubtful; see the notes after them."], "at_300_k_w_per_m_k": 0.791, "along_x_y_and_z_at_300_k_w_per_m_k": [0.847, 0.866, 0.662], "by_temperature_w_per_m_k": {"100 K": 0.389, "150 K": 0.557, "200 K": 0.668, "250 K": 0.741, "300 K": 0.791, "400 K": 0.853, "500 K": 0.887, "600 K": 0.907}, "notes_on_the_results": {"cautions": ["In this cell, halving or doubling the Gaussian changes the value at 100 K by 16%."]}}, "notes_on_the_results": {"remarks": ["The cells that count have small voids, as 2% of their volume lies over 2.5 Å from any atom."]}, "run_times": ["r²SCAN+rVV10 relaxation, perturbation theory and Allen–Feldman sums in our DFT code (100 atoms): 642 s on 16 vCPUs (AMD EPYC)."]}